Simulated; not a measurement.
{"formula": "K3Fe(CN)6", "space_group": "P2_1/c", "property": "effective masses", "method": {"name": "r²SCAN without spin–orbit coupling or phonons, as the bare bands' conductivity masses, averaged over each edge's carriers at 300 K", "program": "The DFT code and BoltzTraP2 26.3.1", "known_error": "We have no test on magnets or on bands as narrow as its electrons' and holes', whose masses depend strongly on the functional, and whose real carriers often hop as small polarons."}, "notes": ["A carrier's mass is the harmonic mean over directions.", "The distance to the next band is the least at one k-point, among the states within 0.1 eV of the edge.", "A density-of-states mass is that of one band with both spins which would hold as many carriers.", "The moments are held in their order, which a real crystal may have lost at 300 K. Another order, even of nearly the same energy, can halve or double a heavy mass.", "Coordinates of k are in the reciprocal axes of the conventional cell.", "The remaining notes are on the crystal's structure and ground state.", "r²SCAN can choose the wrong magnetic order, or give one to a crystal that really has none."], "caution": "Some of these results are doubtful; see the notes after them.", "structure": {"cell": {"a": 7.063, "b": 10.373, "c": 8.297, "beta": 106.69}, "sites": [["K", "2a", 0, 0, 0], ["K", "4e", 0.4982, 0.2307, 0.8791], ["Fe", "2c", 0, 0, 0.5], ["C", "4e", 0.1209, 0.1665, 0.5342], ["C", "4e", 0.1875, 0.5511, 0.2065], ["C", "4e", 0.185, 0.5578, 0.8858], ["N", "4e", 0.2006, 0.234, 0.0561], ["N", "4e", 0.2984, 0.5814, 0.3341], ["N", "4e", 0.2956, 0.5921, 0.8141]], "relaxed_in": "r²SCAN", "starting_structure": "a measured one from the Crystallography Open Database"}, "values": {"electron_mass_mₑ": 26, "electron_masses_by_direction_mₑ": {"at 18° from a": 20, "along b": 27, "at 18° from the normal to the ab plane": 33}, "electron_density_of_states_mass_mₑ": 7.4, "effective_density_of_conduction_states_at_300_K_per_cm3": 5.1e+20, "conduction_bottom_at": "zone-boundary point k = (0.5, 0, 0)", "distance_to_the_next_conduction_band_of_its_spin_eV": 0.0, "distance_to_the_conduction_bottom_of_the_other_spin_eV": 3.22, "hole_mass_mₑ": 26, "hole_masses_by_direction_mₑ": {"at 7° from a": 15, "along b": 38, "at 7° from the normal to the ab plane": 41}, "hole_density_of_states_mass_mₑ": 11, "effective_density_of_valence_states_at_300_K_per_cm3": 9.7e+20, "valence_top_at": "zone-boundary point k = (0.5, 0.5, −0.5)", "distance_to_the_next_valence_band_of_its_spin_eV": 0.0, "distance_to_the_valence_top_of_the_other_spin_eV": 0.59}, "ground_state": {"method": "r²SCAN", "program": "dft", "energy_above_hull_meV_per_atom": 118, "magnetic_order": "ferromagnetic", "kind_of_order_is_decided_in_this_method": false}, "notes_on_the_results": {"notes": ["The valence band comes within 0.02 eV of its top at the zone-boundary point k = (0.5, 0, 0) too.", "Two bands of one spin meet at the valence top.", "The gap of these bands, 0.92 eV, is well under HSE06's, 3.12, but HSE06 can overstate the gaps of such compounds, so either may be the nearer.", "The remaining notes are on the crystal's structure and ground state.", "The magnetic order is undecided, since the lowest states are too close to rank with confidence.", "Without a U, the gap in r²SCAN of a compound with moments on an open d shell can be several times too narrow."]}, "run_times": {"this_property": ["r²SCAN single point with band energies, 5 runs (32 atoms, 72 k-points, spin-polarised): from 32 s (bands at 32 k-points) to 1.9 min (bands at 320 k-points) on 16 vCPUs (AMD EPYC), summing to 6.4 min.", "BoltzTraP2, band interpolation and Boltzmann transport (32 atoms, 6 bands, 154 irreducible k-points): 3 s on 4 vCPUs (Intel Xeon).", "Together these used 1.7 vCPU-hours."]}}